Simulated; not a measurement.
{"formula": "CsNaPtAs2", "space_group": "Cmcm", "property": "relaxed structure and formation energy", "method": {"name": "r²SCAN+rVV10", "program": "our DFT code"}, "notes": ["A learned potential took the relaxation's first steps, and DFT finished it. No distortion of lower symmetry was looked for, except any that an order of spins or orbitals brings, so the crystal may be unstable against one.", "The values with spin–orbit coupling rest on a further run, with no atom moved. All the others leave it out. In our tests on six compounds, our DFT code and VASP differed by 0.01 eV per atom on average in the coupling's effect on the formation energy.", "The hull is built from a list of measured and predicted phases of these elements, in the same method. Most of those were relaxed by a learned potential and then loosely by DFT, which in a few left the potential's cell as it was.", "In our tests the cohesive energies of 22 transition metals missed by 0.4 eV per atom on average, and a compound carries its elements' errors in proportion.", "The formation energy is relative to bcc Cs, bcc Na, fcc Pt and grey As.", "Our list of phases has no other structure of this formula, so none was compared."], "caution": "Some of these results are doubtful; see the notes after them.", "values": {"formation_energy_eV_per_atom": -0.597, "energy_above_hull_meV_per_atom": 38, "cohesive_energy_eV_per_atom": 3.43, "band_gap_eV": 0.44, "gap_is_direct": false, "least_direct_gap_eV": 0.62, "density_g_per_cm3": 6.25, "volume_Å3_per_atom": 26.6, "magnetic_order": "none", "formation_energy_with_spin_orbit_eV_per_atom": -0.582, "band_gap_with_spin_orbit_eV": 0.47, "least_direct_gap_with_spin_orbit_eV": 0.66, "dimensions_of_bonding": 3, "is_polar": false, "nearest_neighbours_Å": {"As–As": 2.41, "Pt–As": 2.51, "Na–Pt": 2.97, "Cs–As": 3.6}, "neighbours": {"Cs": "8 As (2 at 3.60, 2 at 3.75 and 4 at 3.78 Å) and 2 Na at 3.65 Å [distorted CsAs₈ cube]", "Na": "2 Pt at 2.97 Å, 6 As (2 at 3.15 and 4 at 3.42 Å) and 2 Cs at 3.65 Å", "Pt": "4 As at 2.51 Å, 2 Na at 2.97 Å and 2 Pt at 3.05 Å", "As": "1 As at 2.41 Å, 2 Pt at 2.51 Å, 3 Na (1 at 3.15 and 2 at 3.42 Å) and 4 Cs (1 at 3.60, 1 at 3.75 and 2 at 3.78 Å)"}, "shortest_distances_of_other_pairs_Å": {"Cs–Pt": 3.94, "Cs–Cs": 3.96}, "lowest_mixture_of_other_formulas": [{"formula": "Cs2PtAs2", "space_group": "Cmcm", "share_of_atoms": 0.5, "formation_energy_eV_per_atom": -0.65, "structure_is_from": "the Materials Project"}, {"formula": "Na2PtAs2", "space_group": "P2_1/c", "share_of_atoms": 0.5, "formation_energy_eV_per_atom": -0.621, "structure_is_from": "our own calculations"}], "energy_above_that_mixture_meV_per_atom": 38}, "structure": {"cell": {"a": 6.822, "b": 12.778, "c": 6.104}, "sites": [["Cs", "4c", 0, 0.4012, 0.25], ["Na", "4c", 0, 0.8003, 0.25], ["Pt", "4a", 0, 0, 0], ["As", "8g", 0.177, 0.1237, 0.25]], "relaxed_in": "r²SCAN+rVV10", "before_relaxation": {"source": "a calculated one, made by putting other elements into a structure from the Materials Project or the Crystallography Open Database and relaxing it with the learned potential PET-OMat", "space_group": "Cmcm", "cell": {"a": 6.991, "b": 13.02, "c": 6.153}, "sites": [["Cs", "4c", 0, 0.4002, 0.25], ["Na", "4c", 0, 0.8013, 0.25], ["Pt", "4a", 0, 0, 0], ["As", "8g", 0.1762, 0.1226, 0.25]]}}, "notes_on_the_results": {"notes": ["With a gap as narrow as this crystal's, r²SCAN+rVV10 can put the wrong valley lowest, as it does in Ge.", "Through its 6 As, Na shares edges with 6 Na and 4 Pt, and corners with 4 Pt. Through its 4 As, Pt shares edges with 4 Na and 2 Pt, and corners with 4 Na. That count leaves out Cs.", "No moments survive from a start with parallel spins.", "The band gap is indirect, from the zone-boundary point k = (0, 1, 0) to the zone-boundary point k = (0.5, 0.5, 0). The least direct gap lies at a point near k = (0.56, 0, 0). Here k is in the reciprocal axes of the conventional cell.", "In r²SCAN+rVV10, a gap as narrow as this crystal's is often half the real one, or less."], "on_the_method": {"known_error": "On compounds with a large volume per atom in our tests, it missed measured formation enthalpies by 0.06 eV per atom and volumes by 1.7% on average. Its competing phases and elements may have used any of our builds. Put on one zero, their energies agreed within 0.13 meV per atom in nine of ten, but about one magnetic run in fifty ended in another state."}}, "run_times": {"relaxation_and_ground_state": ["Our DFT code, r²SCAN+rVV10 single point, 4 runs (10 atoms): from 13 s (48 k-points) to 23 s (192 k-points) on 4 vCPUs (Intel Xeon), summing to 72 s.", "Our DFT code, r²SCAN+rVV10 relaxation (10 atoms, 96 k-points, 7 steps): 12 s on 16 vCPUs (Intel Xeon).", "Our DFT code, r²SCAN+rVV10 single point with band energies, 2 runs (10 atoms, 96 k-points): 6 s (bands at 40 k-points) and 15 s (bands at 96 k-points) on 16 vCPUs (Intel Xeon).", "Our DFT code, r²SCAN+rVV10 single point with band energies (10 atoms, 96 k-points, bands at 10 k-points): 20 s on 4 vCPUs (Intel Xeon).", "Our DFT code, r²SCAN+rVV10+SOC single point with band energies (10 atoms, 48 k-points, bands at 12 k-points): 13 s on 16 vCPUs (Intel Xeon).", "Together these used 18 vCPU-minutes."]}}